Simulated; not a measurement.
{"material": "amorphous Sb₃₀Te₃₈Se₃₂", "family": "selector and phase-change alloys", "design": {"base": "Te", "second": "Sb", "second_percent": 30, "third": "Se", "third_percent": 32, "fourth": null, "fourth_percent": 0}, "nominal_atomic_percent": {"Sb": 30.0, "Se": 32.0, "Te": 38.0}, "method": "One cell of this glass, which learned potentials quenched from the melt and DFT then relaxed. One cell's values scatter about the glass's. The melts were cooled under a load, which was chosen to bring six trial glasses near their measured densities. So fast a quench leaves more disorder than a real glass has, and the composition may really crystallise or unmix. VASP then calculated the cells in r²SCAN+rVV10 at one k-point, without spin. A cell counts as relaxed if no force is over 0.15 eV/Å. A learned potential proposes how the ions follow a strain or a field, and directions in which it slides are pinned. That can leave one cell's modulus a fifth too high. The moduli are Voigt's averages, an upper bound. Neighbours are counted within 0.4 Å of the sum of their covalent radii but not across four-membered rings, and their means are over the atoms. The mean bond length averages each kind of bond's median. The formation energy is from the elements' crystals and molecules, whose runs had their own cutoff and k-meshes, with no correction. The electrons' responses are plain r²SCAN's. The spectrum is of independent electrons on a finer mesh, with the empty bands raised by HSE06's shift. Tauc's line is fitted where α is 100,000 to 400,000 per cm. The index is at 1550 nm, from that spectrum alone. The index leaves out the defects' absorption, below the Tauc gap or under 0.25 eV in r²SCAN. A nearly gapless cell's index can be a fifth from the others'.", "check_against_measurements": {"summary": "Against measurements on chalcogenide films and glasses, this method's mean error, and its root-mean-square error in a change, were: density 3% low and 4% (32 cases, and 1 with no value); Young's modulus 14% low and 20% (32 cases); index 7% high and 11% (18 cases); dielectric constant κ 4% high and 24% (8 cases, and 2 with no value); Tauc gap 22% low and 29% (27 cases). Over amorphous materials of all sorts, they were 1% high and 2% for 50 bond lengths, and 1% high and 13% for 53 coordination numbers. Between like materials the Tauc gap did no better than predicting no change. There were too few cases to judge dielectric constant κ. No formation energy or thermal conductivity was compared.", "properties": {"density": {"bar": "met", "least_change_taken_as_resolved": "10%"}, "Young's modulus": {"bar": "missed, with an error in a change of 20%, against a bar of 13% and 44% for predicting no change", "least_change_taken_as_resolved": "22%"}, "refractive index": {"bar": "missed, with an error in a change of 11%, against a bar of 3.5% and 22% for predicting no change", "least_change_taken_as_resolved": "13%"}, "mean bond length": {"bar": "missed, with an error in a change of 2.7% among films, against a bar of 2% and 22% for predicting no change", "least_change_taken_as_resolved": "4%"}, "mean coordination number": {"bar": "missed, with an error in a change of 13% (15% among films), against a bar of 10% and 69% for predicting no change", "least_change_taken_as_resolved": "17%"}}, "failed": {"Tauc gap, between like materials": "an error in a change of 29%, against a bar of 9% and 24% for predicting no change"}}, "atoms_in_the_cell": {"Sb": 30, "Se": 32, "Te": 38}, "density_g_per_cm3": 5.486, "youngs_modulus_gpa": 17.921, "mean_coordination": 2.5, "mean_bond_length_angstrom": 2.742, "formation_energy_ev_per_atom": -0.063, "bulk_modulus_gpa": 16.399, "shear_modulus_gpa": 6.799, "failures": [], "structure_from_the_learned_potential": {"cubic_cell_side_angstrom": 14.747, "positions_angstrom": {"Sb": [[0.61, 11.466, 10.964], [6.428, 4.203, 3.473], [5.929, 13.645, 1.095], [4.543, 13.064, 5.694], [12.862, 4.864, 5.461], [13.258, 12.323, 4.627], [2.996, 10.84, 14.455], [8.651, 2.922, 8.906], [7.155, 0.649, 12.474], [9.618, 13.386, 2.866], [0.018, 8.006, 0.974], [7.215, 1.156, 5.662], [8.952, 6.459, 0.213], [4.127, 0.134, 9.371], [11.751, 8.075, 9.018], [14.694, 6.605, 11.108], [0.215, 1.714, 3.569], [11.533, 1.22, 5.301], [3.857, 2.119, 1.646], [14.273, 8.52, 5.125], [12.682, 4.948, 13.659], [4.802, 3.978, 7.643], [12.281, 10.078, 12.723], [3.86, 9.663, 10.416], [13.023, 12.805, 0.907], [2.053, 5.061, 3.693], [10.666, 9.119, 2.611], [9.975, 2.501, 14.322], [8.133, 6.684, 7.292], [9.649, 12.862, 10.695]], "Se": [[1.015, 3.235, 1.697], [13.789, 10.213, 3.15], [12.091, 13.24, 13.26], [3.02, 0.181, 3.502], [12.569, 2.454, 14.424], [9.873, 4.781, 12.982], [12.726, 10.898, 10.306], [12.109, 7.544, 11.812], [4.146, 1.328, 7.07], [8.609, 0.562, 7.792], [9.909, 6.094, 9.115], [0.37, 10.128, 13.238], [13.463, 4.311, 11.283], [9.582, 1.368, 11.846], [3.9, 11.255, 3.971], [1.455, 9.38, 9.531], [7.099, 13.351, 10.85], [12.467, 3.005, 3.549], [7.813, 4.101, 6.706], [4.038, 3.242, 4.313], [6.525, 2.093, 1.939], [14.219, 6.514, 3.143], [2.246, 4.218, 8.554], [8.188, 8.216, 2.688], [9.284, 1.615, 4.062], [8.145, 14.183, 14.584], [6.993, 13.442, 4.895], [11.292, 7.746, 0.474], [0.847, 3.468, 5.476], [9.196, 8.533, 10.872], [11.695, 14.74, 2.053], [10.663, 12.14, 4.922]], "Te": [[3.621, 12.192, 11.646], [10.022, 11.318, 0.951], [6.266, 8.203, 12.808], [5.873, 11.022, 14.736], [2.251, 12.927, 8.303], [3.464, 8.344, 12.952], [5.949, 2.912, 10.059], [0.707, 0.101, 6.978], [11.48, 8.497, 5.95], [5.207, 7.204, 4.946], [13.108, 13.928, 8.137], [6.4, 5.729, 11.472], [2.666, 5.246, 10.775], [6.754, 4.147, 13.871], [7.552, 9.627, 9.164], [2.726, 6.828, 5.998], [1.692, 1.263, 10.333], [6.356, 10.18, 2.953], [5.626, 6.848, 8.736], [9.382, 11.496, 8.254], [0.547, 14.448, 0.544], [9.387, 4.482, 2.121], [2.571, 2.804, 12.403], [9.276, 10.586, 12.441], [0.793, 5.808, 14.135], [12.726, 1.073, 10.104], [13.927, 10.941, 6.936], [14.123, 14.487, 12.136], [7.314, 9.893, 5.688], [4.091, 0.136, 14.09], [2.124, 12.796, 2.334], [2.551, 8.869, 1.867], [4.122, 4.64, 14.516], [4.962, 6.305, 2.186], [5.16, 10.691, 7.226], [10.432, 6.226, 4.549], [11.708, 3.097, 7.396], [14.03, 6.576, 8.235]]}}, "structure_relaxed_by_dft": {"cubic_cell_side_angstrom": 14.945, "positions_angstrom": {"Sb": [[0.642, 11.675, 11.136], [6.503, 4.023, 3.612], [6.157, 13.712, 1.009], [4.425, 13.249, 5.706], [12.941, 4.936, 5.23], [13.548, 12.482, 4.689], [3.162, 10.752, 14.414], [9.126, 3.008, 8.968], [7.265, 0.597, 12.575], [9.797, 13.478, 3.109], [0.029, 8.156, 0.92], [7.399, 1.058, 5.862], [8.887, 6.482, 0.229], [4.094, 0.092, 9.351], [11.841, 8.168, 9.177], [14.813, 6.768, 11.263], [0.083, 1.816, 3.671], [11.432, 1.264, 5.766], [3.896, 2.013, 1.788], [14.193, 8.739, 5.466], [12.929, 5.013, 14.017], [5.133, 3.855, 7.619], [12.541, 10.261, 12.961], [3.756, 9.512, 10.38], [13.156, 13.022, 1.052], [1.792, 5.265, 3.423], [10.68, 9.148, 2.695], [10.066, 2.623, 14.356], [8.48, 6.683, 7.551], [9.868, 13.152, 10.557]], "Se": [[0.916, 3.309, 1.74], [13.868, 10.255, 3.345], [12.262, 13.485, 13.576], [3.048, 0.106, 3.612], [12.642, 2.426, 14.505], [10.068, 5.003, 13.199], [12.954, 11.138, 10.583], [12.345, 7.734, 12.022], [4.04, 1.308, 7.079], [9.286, 0.625, 7.754], [9.972, 6.236, 9.601], [0.425, 10.469, 13.466], [13.637, 4.454, 11.588], [9.705, 1.439, 11.995], [3.844, 11.418, 3.993], [1.268, 9.509, 9.701], [7.332, 13.63, 10.796], [12.505, 2.874, 3.63], [8.366, 4.181, 6.757], [3.997, 3.332, 4.239], [6.542, 2.027, 1.954], [14.367, 6.67, 3.012], [2.6, 4.273, 8.392], [8.161, 8.356, 2.834], [9.33, 1.637, 4.185], [8.321, 14.331, 14.64], [6.928, 13.631, 4.974], [11.124, 7.872, 0.463], [0.796, 3.817, 5.384], [9.299, 8.904, 11.231], [11.796, 14.893, 2.23], [10.961, 12.352, 5.173]], "Te": [[3.87, 12.059, 11.527], [10.179, 11.483, 1.125], [6.451, 8.215, 12.577], [6.101, 10.992, 0.062], [2.11, 13.197, 8.405], [3.621, 8.229, 13.062], [6.372, 2.73, 9.965], [0.495, 0.156, 7.137], [11.417, 8.388, 6.165], [5.156, 7.139, 5.314], [13.084, 14.323, 8.371], [6.517, 5.607, 11.435], [2.703, 5.472, 10.58], [6.781, 4.016, 13.967], [7.566, 9.889, 9.543], [2.566, 7.696, 5.669], [1.874, 1.329, 10.68], [6.305, 10.289, 2.873], [5.852, 6.652, 8.706], [9.482, 11.446, 8.337], [0.368, 14.887, 0.89], [9.392, 4.48, 2.179], [3.16, 3.139, 12.221], [9.618, 11.082, 12.564], [0.855, 5.98, 14.28], [12.978, 1.084, 10.509], [14.335, 11.153, 7.022], [14.346, 14.631, 12.486], [6.727, 9.54, 5.852], [4.268, 0.019, 14.328], [2.098, 12.999, 2.399], [2.579, 9.037, 1.79], [4.379, 4.687, 0.072], [5.327, 6.273, 2.212], [5.129, 10.974, 7.542], [10.447, 6.177, 4.265], [12.163, 3.403, 7.507], [14.071, 6.632, 8.436]]}}, "run_times": ["melt and quench on a learned NEP in LAMMPS, and an anneal on PET-MAD-S 1.6, 6 runs (100 atoms): 874 to 1,027 s each on 4 vCPUs (AMD EPYC).", "r²SCAN+rVV10 relaxation in VASP, 5 runs (100 atoms): 978 to 2,810 s each on 16 vCPUs (AMD EPYC, Intel Xeon).", "r²SCAN response to a field in VASP, 2 runs (100 atoms): 2,956 to 4,136 s each on 16 vCPUs (AMD EPYC).", "r²SCAN+rVV10 force constants in VASP, 2 runs (100 atoms): 896 to 1,034 s each on 16 vCPUs (AMD EPYC).", "r²SCAN+rVV10 elastic constants in VASP, 4 runs (100 atoms): 1,010 to 1,660 s each on 16 vCPUs (AMD EPYC, Intel Xeon).", "HSE06 levels in VASP, 3 runs (100 atoms): 170 to 294 s each on 16 vCPUs (AMD EPYC).", "r²SCAN optical spectrum in VASP, 3 runs (100 atoms): 474 to 734 s each on 16 vCPUs (AMD EPYC, Intel Xeon).", "r²SCAN response to a field in VASP, with no result: 127 s on 16 vCPUs (AMD EPYC).", "r²SCAN+rVV10 elastic constants in VASP, with no result: 289 s on 16 vCPUs (Intel Xeon)."]}